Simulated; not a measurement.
{"material": "amorphous In₆₀W₁₈Al₁₁Hf₁₁ oxide", "family": "amorphous oxide semiconductors", "design": {"base": "In", "second": "Hf", "second_percent": 11, "third": "W", "third_percent": 18, "fourth": "Al", "fourth_percent": 11}, "nominal_atomic_percent": {"Al": 3.89, "Hf": 3.89, "In": 21.24, "O": 64.6, "W": 6.37}, "method": "One cell of this glass, which learned potentials quenched from the melt and DFT then relaxed. One cell's values scatter about the glass's. Springs kept the hot anions from pairing. So fast a quench leaves more disorder than a real glass has, and the composition may really crystallise or unmix. VASP then calculated the cells in r²SCAN+rVV10 at one k-point, without spin. A cell counts as relaxed if no force is over 0.15 eV/Å. A learned potential proposes how the ions follow a strain or a field, and directions in which it slides are pinned. That can leave one cell's modulus a fifth too high. The moduli are Voigt's averages, an upper bound. Neighbours are counted within 1.32 times the cation's usual distance to its three nearest anions, and their means are over the cations. The mean bond length averages each kind of bond's median. The formation energy is from the elements' crystals and molecules, whose runs had their own cutoff and k-meshes, with no correction. The electrons' responses are plain r²SCAN's. The spectrum is of independent electrons on a finer mesh, with the empty bands raised by HSE06's shift. Tauc's line is fitted where α is 30,000 to 200,000 per cm, and no gap is given where it ends well below the cells' lowest transitions. The index is at 633 nm, from ε∞ in a finite field, with that spectrum's dispersion.", "check_against_measurements": {"summary": "Against measurements on dense films and bulk glasses of oxides and oxynitrides, this method's mean error, and its root-mean-square error in a change, were: density 1% low and 5% (45 cases); Young's modulus 18% low and 21% (29 cases); index 1% high and 3% (34 cases); dielectric constant κ 3% low and 37% (76 cases); Tauc gap 13% low and 23% (31 cases, and 1 with no value). Over amorphous materials of all sorts, they were 1% high and 2% for 50 bond lengths, and 1% high and 13% for 53 coordination numbers. No formation energy or thermal conductivity was compared.", "properties": {"density": {"bar": "met", "least_change_taken_as_resolved": "12%"}, "Young's modulus": {"bar": "missed, with an error in a change of 21% (23% among films), against a bar of 11% and 64% for predicting no change", "least_change_taken_as_resolved": "26%"}, "refractive index": {"bar": "missed, with an error in a change of 4.1% among films, against a bar of 3.5% and 19% for predicting no change", "least_change_taken_as_resolved": "7%"}, "dielectric constant κ": {"bar": "missed, with an error in a change of 37% (45% among films), against a bar of 15% and 90% for predicting no change", "least_change_taken_as_resolved": "57%"}, "mean bond length": {"bar": "missed, with an error in a change of 2.7% among films, against a bar of 2% and 22% for predicting no change", "least_change_taken_as_resolved": "4%"}, "mean coordination number": {"bar": "missed, with an error in a change of 13% (15% among films), against a bar of 10% and 69% for predicting no change", "least_change_taken_as_resolved": "17%"}}}, "atoms_in_the_cell": {"Al": 4, "Hf": 4, "In": 20, "O": 62, "W": 6}, "density_g_per_cm3": 6.747, "youngs_modulus_gpa": 91.274, "mean_coordination": 5.412, "mean_bond_length_angstrom": 2.048, "formation_energy_ev_per_atom": -2.277, "static_dielectric_constant": 14.677, "refractive_index": 2.014, "tauc_gap_ev": 3.619, "bulk_modulus_gpa": 90.48, "shear_modulus_gpa": 34.266, "electronic_dielectric_constant": 3.885, "hse06_gap_between_levels_at_gamma_ev": 3.521, "failures": [], "structure_from_the_learned_potential": {"cubic_cell_side_angstrom": 10.886, "positions_angstrom": {"Al": [[2.137, 3.173, 6.939], [6.533, 9.364, 8.431], [9.575, 8.446, 7.248], [4.454, 0.845, 6.741]], "Hf": [[2.756, 4.902, 9.972], [9.967, 4.041, 10.754], [4.199, 6.778, 2.12], [5.774, 9.479, 4.371]], "In": [[0.19, 9.002, 4.338], [5.235, 3.733, 8.153], [7.227, 4.218, 2.554], [5.038, 1.541, 3.508], [8.525, 6.151, 8.552], [2.634, 3.216, 1.713], [8.102, 7.417, 4.373], [9.813, 4.014, 6.782], [7.312, 1.066, 6.557], [9.16, 1.316, 4.161], [6.925, 4.243, 5.53], [6.592, 9.518, 1.166], [3.825, 8.44, 10.166], [10.848, 0.644, 7.498], [0.933, 8.071, 9.065], [3.2, 9.935, 2.13], [8.229, 0.644, 9.866], [1.716, 1.018, 4.565], [6.354, 5.935, 10.762], [5.469, 6.914, 7.096]], "O": [[8.719, 5.964, 10.739], [7.196, 8.826, 3.08], [1.55, 0.214, 0.897], [1.802, 10.019, 3.659], [7.975, 8.387, 7.992], [2.995, 1.675, 3.054], [9.5, 8.399, 5.502], [5.258, 10.582, 2.51], [8.807, 0.681, 7.914], [10.011, 5.23, 1.756], [1.982, 4.639, 5.92], [8.478, 2.686, 5.79], [10.316, 4.952, 4.748], [6.22, 3.089, 3.938], [7.673, 5.515, 4.022], [5.575, 2.276, 6.68], [0.005, 9.483, 7.738], [9.509, 2.061, 10.73], [2.651, 6.77, 9.361], [10.068, 0.381, 2.446], [8.317, 5.455, 6.597], [1.347, 7.169, 4.57], [0.426, 2.739, 1.286], [3.731, 0.804, 8.425], [9.968, 7.7, 2.868], [6.273, 2.068, 9.331], [4.388, 8.309, 3.462], [2.948, 2.281, 10.67], [9.002, 3.088, 2.862], [5.94, 5.693, 1.851], [2.915, 8.072, 1.214], [8.401, 8.309, 0.753], [4.954, 4.188, 10.194], [1.018, 1.022, 9.317], [10.354, 7.008, 8.023], [1.51, 4.496, 3.026], [7.432, 3.807, 0.446], [10.74, 0.166, 5.337], [2.829, 1.725, 6.21], [6.471, 5.777, 8.741], [0.154, 7.665, 0.166], [5.231, 4.982, 6.459], [6.389, 7.991, 5.585], [5.428, 7.778, 0.539], [3.968, 10.571, 0.133], [0.865, 4.576, 10.188], [7.397, 0.248, 4.628], [6.848, 10.03, 10.031], [9.33, 4.166, 8.862], [3.425, 7.12, 6.378], [0.212, 2.457, 4.09], [5.927, 10.563, 7.271], [2.253, 9.602, 9.45], [3.094, 3.822, 8.244], [3.202, 5.202, 1.042], [5.162, 8.294, 8.575], [3.804, 5.691, 3.868], [4.9, 2.737, 1.544], [0.456, 2.686, 7.075], [6.968, 1.171, 0.847], [9.92, 10.521, 10.742], [4.555, 0.138, 5.081]], "W": [[2.727, 0.623, 9.896], [6.092, 2.594, 0.185], [2.643, 6.126, 5.151], [10.674, 4.068, 3.287], [9.677, 7.169, 1.136], [10.75, 0.865, 0.878]]}}, "structure_relaxed_by_dft": {"cubic_cell_side_angstrom": 10.866, "positions_angstrom": {"Al": [[2.106, 3.16, 6.935], [6.53, 9.339, 8.402], [9.6, 8.47, 7.257], [4.42, 0.817, 6.728]], "Hf": [[2.74, 4.856, 9.968], [9.913, 4.035, 10.705], [4.199, 6.758, 2.124], [5.769, 9.438, 4.4]], "In": [[0.163, 8.997, 4.286], [5.208, 3.698, 8.119], [7.228, 4.208, 2.526], [5.09, 1.508, 3.544], [8.493, 6.186, 8.514], [2.675, 3.205, 1.746], [8.112, 7.362, 4.456], [9.796, 4.059, 6.74], [7.289, 1.086, 6.564], [9.134, 1.325, 4.154], [6.895, 4.257, 5.513], [6.615, 9.491, 1.194], [3.854, 8.445, 10.166], [10.839, 0.658, 7.479], [0.982, 8.044, 9.041], [3.211, 9.948, 2.142], [8.219, 0.614, 9.842], [1.711, 1.006, 4.552], [6.33, 5.92, 10.721], [5.394, 6.876, 7.093]], "O": [[8.682, 5.978, 10.713], [7.211, 8.787, 3.126], [1.572, 0.225, 0.877], [1.802, 9.99, 3.655], [8.0, 8.388, 8.006], [3.028, 1.651, 3.069], [9.497, 8.415, 5.515], [5.275, 10.542, 2.526], [8.794, 0.62, 7.881], [9.983, 5.21, 1.726], [1.943, 4.614, 5.915], [8.45, 2.708, 5.794], [10.259, 4.956, 4.695], [6.187, 3.125, 3.92], [7.576, 5.528, 3.987], [5.529, 2.253, 6.638], [0.078, 9.481, 7.721], [9.51, 2.05, 10.678], [2.687, 6.741, 9.362], [10.078, 0.367, 2.451], [8.297, 5.521, 6.539], [1.308, 7.154, 4.544], [0.415, 2.737, 1.311], [3.738, 0.815, 8.422], [9.947, 7.68, 2.864], [6.32, 2.06, 9.279], [4.392, 8.275, 3.483], [2.936, 2.326, 10.656], [8.977, 3.061, 2.841], [5.899, 5.639, 1.816], [2.939, 8.078, 1.218], [8.419, 8.346, 0.746], [4.952, 4.133, 10.171], [1.026, 1.036, 9.297], [10.358, 7.004, 8.007], [1.524, 4.486, 3.037], [7.443, 3.786, 0.422], [10.697, 0.172, 5.32], [2.782, 1.692, 6.224], [6.444, 5.747, 8.702], [0.183, 7.644, 0.162], [5.174, 4.951, 6.428], [6.376, 7.96, 5.628], [5.448, 7.763, 0.556], [3.989, 10.601, 0.151], [0.839, 4.563, 10.159], [7.31, 0.319, 4.596], [6.819, 9.995, 10.009], [9.271, 4.191, 8.818], [3.359, 7.111, 6.384], [0.212, 2.457, 4.088], [5.913, 10.524, 7.236], [2.275, 9.599, 9.45], [3.079, 3.796, 8.231], [3.196, 5.188, 1.049], [5.158, 8.272, 8.559], [3.784, 5.679, 3.868], [4.918, 2.715, 1.548], [0.422, 2.705, 7.097], [6.969, 1.146, 0.831], [9.912, 10.498, 10.724], [4.495, 0.096, 5.075]], "W": [[2.73, 0.639, 9.898], [6.088, 2.577, 0.165], [2.6, 6.108, 5.138], [10.657, 4.052, 3.243], [9.664, 7.167, 1.121], [10.741, 0.877, 0.874]]}}, "run_times": ["melt and quench on the learned potential PET-MAD-S 1.6 (with VASP's single points, to correct its pressure), 6 runs (96 to 101 atoms): 2,743 to 3,484 s each on 16 vCPUs (AMD EPYC).", "r²SCAN+rVV10 relaxation in VASP, 6 runs (96 to 101 atoms): 1,017 to 9,132 s each on 16 vCPUs (AMD EPYC, Intel Xeon).", "r²SCAN response to a field in VASP, 4 runs (96 to 101 atoms): 1,482 to 2,402 s each on 16 vCPUs (AMD EPYC).", "r²SCAN+rVV10 force constants in VASP, 4 runs (96 to 101 atoms): 687 to 1,541 s each on 16 vCPUs (AMD EPYC, Intel Xeon).", "r²SCAN+rVV10 elastic constants in VASP, 6 runs (96 to 101 atoms): 1,521 to 2,824 s each on 16 vCPUs (AMD EPYC, Intel Xeon).", "HSE06 levels in VASP, 4 runs (96 to 101 atoms): 233 to 386 s each on 16 vCPUs (AMD EPYC, Intel Xeon).", "r²SCAN optical spectrum in VASP, 4 runs (96 to 101 atoms): 1,301 to 2,868 s each on 16 vCPUs (AMD EPYC, Intel Xeon)."]}